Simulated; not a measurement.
{"property": "capture of carriers at a defect's level", "host": "4H-SiC", "formula": "SiC", "space_group": "P6_3mc", "defect": "Al on a site of Si next to B on a site of C", "symbol": "Al_Si–B_C", "level": "(+3/+2)", "lies_on": "the quasi-cubic site of C and the quasi-cubic site of Si", "method": "Every value is calculated by DFT, and not measured, in our plane-wave PAW DFT code. Each is under its method's name: the screened hybrid HSE06; DD-r²SCAN, which is r²SCAN with a share of 1/ε∞ = 0.151 of unscreened exact exchange; the middle-range hybrid HISS; or plain r²SCAN, whose gap is too narrow. The cell has 160 sites, on r²SCAN's lattice, with a shifted 2×2×2 k-mesh and smooth cutoffs centred on 390 eV (HSE06, DD-r²SCAN, HISS and r²SCAN). Each charge's start came from a search of many sites, shapes and spins in r²SCAN and HSE06, on an earlier build. HSE06 relaxed those starts. To find two states that a downhill path joins, one charge's structure is then given the other charge and relaxed. Each method relaxed both states at those spins, and followed each along the line through the minima, with closed shells kept unpolarised. Lower electronic states were searched for at both minima's structures, and not at the other points. The points take a looser SCF tolerance than the default, which moved a test's energy by under 0.2 meV. Where the carrier leaves its orbital on the defect, the difference of the two curves is extended as a straight line. Levels have Kumagai and Oba's correction (Phys. Rev. B 89, 195205), and count from that method's own band edges. The ions beyond the cell are added, as a second vibration that a point charge displaces, to the relaxation energies, Huang–Rhys factors, light, barriers and cross-sections. Cross-sections follow Alkauskas, Yan and Van de Walle (Phys. Rev. B 90, 075202), on each method's anharmonic curves. All take HSE06's electron–phonon coupling with the bands within 26 meV of the edge, uncorrected for the cell's charge, and a point charge's Sommerfeld factor at HSE06's harmonic mean mass. That analysis is by our own code. There is no spin–orbit coupling, dispersion term, vibrational entropy or narrowing of the gap by vibrations.", "lab_check": {"result": "This kind missed most of the marks that were set before it was compared with measurements. Only its levels passed. The figures are HSE06's, mostly for Si, Ge and GaN, and no gate oxide or silicon nitride was checked.", "levels": "Passed in HSE06 and DD-r²SCAN, and missed in the other two. 55 of 57 were found, and missed by 0.13 eV on average (10% of the gap), and by up to 0.67. DD-r²SCAN's missed by 0.13, HISS's by 0.18 and r²SCAN's by 0.28. Differences within a host missed by 0.14 eV, which is 90% of their mean size, though those over 0.2 eV had the right sign in 93% of pairs. The only three in oxides (Ga₂O₃ and ZnO) were all about 0.4 eV too shallow (34 to 71% of their depth). HSE06's gaps of GaN and AlN are 8% too narrow, and the other hybrids' 5 to 16% too wide. Oxides' gaps may be further off.", "relaxation_energies": "Missed. 20 were too large by 0.17 eV on average (53% of the measured mean), as an offset and not a factor, and the other hybrids' were larger still. In GaN about 0.07 eV of that comes from how the measured ones are defined. Changes within a host were good to 28%, and those over 0.1 eV had the right sign in 96% of pairs. Ten phonon energies were 37% too low, largely as they leave out the ions beyond the cell.", "light": "Missed. All 16 energies were too low, by 0.45 eV on average (17%; DD-r²SCAN's missed by 12% and HISS's by 11%) and by up to 1.3 in ZnO, though changes over 0.2 eV within a host all had the right sign. Ten widths in GaN were within 11% on average, but their order was unreliable.", "cross_sections": "Missed badly. 30 of 44 got a value. The 16 that release under three times their relaxation energy were off by a median factor of 10, and by up to 10⁵. The other 14 were off by a median factor of about 6,000, and by up to 10¹⁰ or more, nearly all too low, as were all 7 at attractive centres.", "barriers": "Missed. The cross-sections' own had a value for only 11, which missed by 0.02 eV on average, or as much as their size. Of the 16 classical barriers on the curves, 8 were under 0.1 eV, and the rest were 0.12 to 2.3 eV. So a high barrier or a small cross-section here doesn't show that the real capture is slow."}, "known_error": "A random sample, of 69 levels of 25 defects, was repeated in HSE06 in a cell about twice as large, at one k-point. In gaps over 2 eV the levels moved by 0.3% of the gap on average, the relaxation energies by 1.5% of their mean and the barriers by 5% of theirs. In narrower gaps those were 1.3%, 7% and 27%, the last mostly in a few cases. Cross-sections typically moved under twofold, but at worst by over 10⁵ (in Ge). By the later, fuller set of those repeats, about one in nine distances between the minima, and one in seven Huang–Rhys factors, moved by 10% or more. Searching 26 crossings in all coordinates changed their barriers by about 20% of their mean, and lowered 5 by over 0.1 eV. In a small cell, VASP's HSE06 repeated 172 sums of the two relaxation energies to 0.3% of their mean in the wider gaps, and to 0.5% in the narrower. In one more it ended in another electronic state, and was 55% higher. A barrier that rests on an extended curve is rough. Searching 61 defects again, with three times the random moves, found a lower state at 7 of their 183 stable charges (4%).", "definitions": "Q is the mass-weighted distance along the straight line from the higher charge's minimum (x = 0) to the lower's (x = 1). A charge's relaxation energy is its energy at the other's structure above its own minimum. Its phonon energy is from the cell's curvature along Q about that minimum, and its Huang–Rhys factor counts the phonons in its relaxation. A barrier on the curves is the least classical energy at which the two states meet, with the carrier at its band's edge. Tunnelling or a crossing off the line can make a real activation energy far lower, and a repulsive centre's field adds to it. Marcus's is (released − λ)²/4λ, for the mean relaxation energy λ, where the two are within twofold. A capture is inverted if it releases more than the final charge's relaxation energy. Light's energies are vertical ones, between the level and that band's edge. They're given where they lie in the gap and both charges keep the carrier on the defect, and don't show that it glows. A width is at half height, for a Gaussian. It takes one vibration along the line for all those in the cell, and so is narrower than they would give wherever soft and stiff ones both take part. A cross-section is for direct capture by many phonons alone, into one final structure, and is the coefficient over √(3kT/m), with the density-of-states mass. It leaves out capture through excited or hydrogen-like states, other vibrations, Auger capture and light, so a real one can be far larger. The carrier is taken to be in its band, though many oxides trap holes by themselves. A host's atom between the sites, with an empty site beside it, has sometimes just swung aside by about 1 Å, with its bonds whole. A small v is a vacancy.", "notes_with_values_in_HSE06_unless_they_name_another_method": ["Some of these results are doubtful; see the notes after them."], "band_gap_eV": {"HSE06": 3.14, "DD-r²SCAN": 3.5, "HISS": 3.68, "r²SCAN": 2.61}, "level_above_valence_band_eV": {"HSE06": 0.72, "DD-r²SCAN": 0.89, "HISS": 1.02, "r²SCAN": 0.36}, "distance_between_the_minima_u½Å": {"HSE06": 2.15, "DD-r²SCAN": 2.19, "HISS": 2.83, "r²SCAN": 2.47}, "longest_move_of_an_atom_Å": {"HSE06": 0.29, "DD-r²SCAN": 0.3, "HISS": 0.38, "r²SCAN": 0.36}, "part_of_each_relaxation_energy_from_ions_beyond_the_cell_eV": 0.09, "states": [{"charge": 3, "net_spin_μB": 1, "structure_in_HSE06": "One B lies between the sites, with 4 C at 1.71 to 1.83 Å, 1 Al at 2.03 Å and 3 Si at 2.31 to 2.33 Å. One Al lies 0.86 Å from a 4-fold site of Si, with 1 B at 2.03 Å, 3 C at 2.16 to 2.32 Å and 3 Si at 2.51 to 2.68 Å. A 4-fold site of C is empty, 3.06 Å from the B and 1.04 Å from the Al. Those two atoms are 2.03 Å apart.", "relaxation_energy_eV": {"HSE06": 0.57, "DD-r²SCAN": 0.59, "HISS": 0.67, "r²SCAN": 0.5}, "phonon_energy_meV": {"HSE06": 35, "DD-r²SCAN": 35, "HISS": 31, "r²SCAN": 31}, "Huang_Rhys_factor": {"HSE06": 15.0, "DD-r²SCAN": 15.0, "HISS": 19.0, "r²SCAN": 14.0}}, {"charge": 2, "net_spin_μB": 0, "structure_in_HSE06": "One B lies 0.88 Å from a 4-fold site of Si, with 3 C at 1.62 to 1.68 Å and 1 Al at 2.03 Å. One Al lies 0.81 Å from a 4-fold site of C, with 1 B at 2.03 Å, 3 C at 2.26 to 2.62 Å and 3 Si at 2.28 to 2.55 Å. Those two atoms are 2.03 Å apart.", "relaxation_energy_eV": {"HSE06": 0.56, "DD-r²SCAN": 0.58, "HISS": 0.65, "r²SCAN": 0.54}, "phonon_energy_meV": {"HSE06": 33, "DD-r²SCAN": 33, "HISS": 33, "r²SCAN": 30}, "Huang_Rhys_factor": {"HSE06": 15.0, "DD-r²SCAN": 16.0, "HISS": 18.0, "r²SCAN": 16.0}}], "electron_capture": {"reaction": "Al_Si–B_C(+3) + e⁻ → Al_Si–B_C(+2)", "centre": "attractive", "energy_released_eV": {"HSE06": 2.42, "DD-r²SCAN": 2.61, "HISS": 2.66, "r²SCAN": 2.25}, "barrier_rests_on_an_extended_curve_in": "DD-r²SCAN", "barrier_on_the_curves_eV": {"HSE06": "not found, as too few points count", "DD-r²SCAN": "over 2.5", "HISS": "over 2.5", "r²SCAN": "not found, as too few points count"}, "Marcus's_barrier_eV": {"HSE06": 1.53, "DD-r²SCAN": 1.76, "HISS": 1.52, "r²SCAN": 1.43}, "emitted_light_eV": {"HSE06": 1.86, "DD-r²SCAN": 2.03, "HISS": 2.01, "r²SCAN": 1.71}, "its_width_at_0_K_eV": {"HSE06": 0.35, "DD-r²SCAN": 0.35, "HISS": 0.29, "r²SCAN": 0.33}, "absorbed_light_that_frees_the_carrier_eV": {"HSE06": 2.99, "DD-r²SCAN": 3.2, "HISS": 3.33}, "doubts_on_the_cross_section": "An attractive centre often captures much faster through its hydrogen-like states.", "direct_multiphonon_cross_section_at_300_K_cm²": {"DD-r²SCAN": "under 1e-24", "HISS": "under 1e-24"}, "in_HSE06": {"coupling_eV_per_u½Å": 0.017, "coupling_taken_at": "Al_Si–B_C(+2)", "Sommerfeld_factor_at_300_K": 28.0}}, "hole_capture": {"reaction": "Al_Si–B_C(+2) + h⁺ → Al_Si–B_C(+3)", "centre": "repulsive", "energy_released_eV": {"HSE06": 0.72, "DD-r²SCAN": 0.89, "HISS": 1.02, "r²SCAN": 0.36}, "barrier_on_the_curves_eV": {"HSE06": 0.01, "DD-r²SCAN": 0.06, "HISS": 0.08, "r²SCAN": 0.02}, "Marcus's_barrier_eV": {"HSE06": 0.01, "DD-r²SCAN": 0.04, "HISS": 0.05, "r²SCAN": 0.01}, "emitted_light_eV": {"HSE06": 0.15, "DD-r²SCAN": 0.3, "HISS": 0.35}, "absorbed_light_that_frees_the_carrier_eV": {"HSE06": 1.28, "DD-r²SCAN": 1.47, "HISS": 1.67, "r²SCAN": 0.9}, "doubts_on_the_cross_section": "A point charge overstates the repulsion of so heavy or weakly screened a carrier.", "direct_multiphonon_cross_section_at_300_K_cm²": {"HSE06": 1.4e-19, "DD-r²SCAN": 5.6e-20, "HISS": 5.9e-20}, "its_range_among_the_hybrids_in_decades": 0.4, "in_HSE06": {"coupling_eV_per_u½Å": 0.022, "coupling_taken_at": "Al_Si–B_C(+3)", "Sommerfeld_factor_at_300_K": 2.2e-05, "coefficient_at_300_K_cm³_per_s": 1.3e-12, "cross_section_cm²": {"150 K": 5.2e-21, "450 K": 6.6e-19}, "its_activation_energy_near_300_K_eV": 0.11}}, "agreement_between_methods": {"the_level_lies": {"in the gap's lower half": "HSE06, DD-r²SCAN, HISS and r²SCAN"}, "the_lower_barrier_on_the_curves_is": {"the hole's": "DD-r²SCAN and HISS"}, "the_electron's_capture_is": {"inverted": "HSE06, DD-r²SCAN, HISS and r²SCAN"}, "the_hole's_capture_is": {"inverted": "HSE06, DD-r²SCAN and HISS", "not inverted": "r²SCAN"}, "range_of_λ_among_the_hybrids_as_percent_of_its_mean": 16}, "atoms_in_HSE06": {"orbital_that_takes_the_carrier": "By Löwdin's projections at x = 0.5 and one k-point, which can make like atoms differ, it has 24% on Si3 (mostly p), 19% on Al1 (mostly p), 7% on Si1 (mostly p), 7% on Si2 (mostly p), 6% on C6 (mostly p) and 6% on C5 (mostly p), and 8% on the half of the atoms that is furthest from the defect.", "bonds_and_near_distances_that_change_most_Å_from_+3_to_+2": ["C4–B1 1.834 → 2.253", "C1–Al1 2.322 → 2.622", "Si3–Al1 2.509 → 2.283", "Si5–B1 2.325 → 2.480", "Si2–Al1 2.678 → 2.527", "Si6–B1 2.327 → 2.477"], "columns": "atom | place at x = 0, in Å from the defect's middle | move to x = 1, in Å | moments at x = 0 and 1, in μB | Bader charges likewise", "nearest_atoms": ["B1 | 0.05 0.04 -1.69 | 0.04 0.02 0.28 | 0.01 0.00 | 1.54 1.63", "Al1 | -0.08 -0.05 0.33 | -0.12 -0.04 0.26 | 0.17 0.00 | 1.83 1.96", "C1 | 1.46 0.84 -1.17 | 0.02 0.01 -0.02 | 0.01 0.00 | -2.73 -2.73", "C2 | -1.40 0.84 -1.14 | 0.03 -0.01 0.03 | 0.01 0.00 | -2.74 -2.75", "C3 | 0.02 -1.63 -1.14 | 0.01 0.04 0.03 | 0.00 0.00 | -2.74 -2.74", "C4 | 0.03 0.02 -3.53 | 0.01 0.00 -0.13 | 0.00 0.00 | -2.82 -2.82", "Si1 | 1.74 -0.91 2.06 | 0.00 0.05 0.00 | 0.09 0.00 | 2.25 2.15", "Si2 | 0.07 1.97 2.07 | 0.06 -0.03 -0.01 | 0.06 0.00 | 2.32 2.08", "Si3 | -1.69 -0.96 2.02 | -0.04 -0.04 0.00 | 0.22 0.00 | 1.92 1.50", "Si4 | 1.65 0.95 -3.08 | -0.03 -0.02 -0.03 | 0.01 0.00 | 2.86 2.85", "Si5 | -1.58 0.94 -3.08 | 0.06 -0.03 -0.01 | 0.00 0.00 | 2.86 2.84", "Si6 | 0.02 -1.84 -3.08 | 0.00 0.06 -0.01 | 0.00 0.00 | 2.86 2.84", "C5 | -1.54 -2.69 1.35 | -0.05 -0.06 0.01 | 0.06 0.00 | -2.83 -2.86", "C6 | -3.11 0.02 1.35 | -0.06 -0.02 0.01 | 0.06 0.00 | -2.83 -2.86"]}, "curves_in_HSE06": {"columns": "x | Q in u½Å | the cell's energy in eV above its own minimum, of Al_Si–B_C(+3) | of Al_Si–B_C(+2). Brackets mark a point that the curve leaves out, as one charge's electrons are changing their state there or before it, and a dash one that wasn't obtained.", "points": ["-1.30 | -2.80 | 2.698 | –", "-1.06 | -2.28 | 1.475 | (2.781)", "-0.78 | -1.68 | 0.659 | 1.792", "-0.50 | -1.07 | 0.223 | 1.135", "0.00 | 0.00 | 0.000 | 0.468", "0.25 | 0.54 | 0.038 | 0.268", "0.50 | 1.08 | 0.136 | 0.126", "0.75 | 1.62 | 0.284 | 0.034", "1.00 | 2.15 | 0.484 | 0.000", "1.52 | 3.27 | 1.126 | 0.198", "1.87 | 4.04 | 1.825 | 0.640", "2.24 | 4.82 | (2.815) | 1.427", "2.60 | 5.61 | (4.122) | 2.619"]}, "host_crystal": {"primitive_cell_Å": ["3.0779 0.0000 0.0000", "-1.5390 2.6655 0.0000", "0.0000 0.0000 10.0772"], "supercell_matrix": [[0, 4, 0], [2, -1, -1], [-5, -2, 0]], "nearest_image_Å": 12.3, "means_over_directions_in_r²SCAN": {"optical_permittivity": 6.64, "static_permittivity": 10.0, "mean_longitudinal_optical_phonon_meV": 121}, "masses_of_one_band_and_valley_in_HSE06": {"electron": {"density_of_states": 0.35, "harmonic_mean": 0.34}, "hole": {"density_of_states": 1.6, "harmonic_mean": 0.68}}}, "notes_on_the_results": {"notes_with_values_in_HSE06_unless_they_name_another_method": ["In Al_Si–B_C(+3), B has left its site.", "Al_Si–B_C(+3) is never the lowest charge (a negative U), by at least 0.30 eV: +4 and 0 are equal at 0.09 eV from the valence band's edge, though their lowest states and its own aren't all on one kind of site.", "This Al_Si–B_C(+2) lies 0.14 eV above the lowest that was found at that charge, which lies on the hexagonal site of C and the quasi-cubic site of Si. The level between the two charges' lowest states, which needs a change of site, is at 0.58 eV from the valence band's edge.", "Al_Si–B_C(+2) is never the lowest charge (a negative U), by at least 0.80 eV: +4 and 0 are equal at 0.09 eV from the valence band's edge, though their lowest states and its own aren't all on one kind of site.", "At the other charge's structure Al_Si–B_C(+2) has a lower electronic state than the one whose values are given: by 0.15 eV in HSE06 (net spin 2 μB), 0.26 eV in DD-r²SCAN (net spin 2 μB), 0.20 eV in HISS (net spin 2 μB) and 0.18 eV in r²SCAN (net spin 2 μB).", "In r²SCAN an atom ended over 0.25 Å from its start, so the values are for another structure than HSE06's."]}, "run_times": ["HSE06 relaxation and search for lower electronic states in our DFT code, 4 runs (160 atoms): 24 to 67 s each on one H100.", "HSE06 in our DFT code: both charges' relaxations, the points of both curves, and the searches for lower electronic states (160 atoms): 264 s on one H100.", "HSE06 relaxation of the perfect supercell, and band edges in the primitive cell, in our DFT code (160 atoms): 12 s on one H200.", "HSE06 electron–phonon couplings with the band edges in our DFT code (160 atoms): 93 s on one H100.", "DD-r²SCAN in our DFT code: both charges' relaxations, the points of both curves, and the searches for lower electronic states (160 atoms): 312 s on one H100.", "DD-r²SCAN relaxation of the perfect supercell, and band edges in the primitive cell, in our DFT code (160 atoms): 15 s on one H100.", "HISS in our DFT code: both charges' relaxations, the points of both curves, and the searches for lower electronic states (160 atoms): 277 s on one H100.", "HISS relaxation of the perfect supercell, and band edges in the primitive cell, in our DFT code (160 atoms): 33 s on one H200.", "r²SCAN in our DFT code: both charges' relaxations, the points of both curves, and the searches for lower electronic states (160 atoms): 1,398 s on 32 vCPUs (AMD EPYC 9755).", "r²SCAN relaxation of the perfect supercell, and band edges in the primitive cell, in our DFT code (160 atoms): 17 s on 32 vCPUs (AMD EPYC)."]}